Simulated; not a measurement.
{"formula": "V6GaSi", "space_group": "Pm-3", "property": "surface energy and work function", "of": {"face": "(1 1 0)", "terminations": ["GaSi, with 2 V at 0.83 Å beneath it as cut", "2 V, with 2 V at 0.83 Å and 2 V at 1.67 Å beneath it as cut"]}, "method": {"name": "r²SCAN on a slab", "program": "dft"}, "notes": ["The cut breaks 31.8 V–V (2.29 to 2.89 Å), 19.1 V–Ga (2.65 Å) and 19.1 V–Si (2.62 Å) bonds per nm², for the two new faces together.", "The slab's two sides differ, so its energy and stress are their means, and any pair of numbers is in the order of the terminations.", "The slab is bare and stoichiometric. A learned potential (PET-OMat) chose its cut and starting positions, from which r²SCAN relaxed it, with its middle held."], "caution": "Some of these results are doubtful; see the notes after them.", "values": {"mean_surface_energy_J_per_m2": null, "work_function_eV": null}, "structure": {"cell": {"a": 4.716}, "sites": [["V", "6f", 0.2567, 0, 0.5], ["Ga", "1a", 0, 0, 0], ["Si", "1b", 0.5, 0.5, 0.5]], "relaxed_in": "r²SCAN", "starting_structure": "a calculated one from the Materials Project", "slab": {"atoms": 32, "thickness_A": 13.3, "surface_cell": {"a": 4.72, "b": 6.67, "gamma": 90.0}}}, "ground_state": {"method": "r²SCAN", "program": "dft", "energy_above_hull_meV_per_atom": 27, "magnetic_order": "ferromagnetic"}, "notes_on_the_results": {"notes": ["Those differ slightly, which adds to the error of any difference between the runs, and can by itself fail a check.", "The slab, or the cell that it's set against, may not have kept the crystal's state of spins and orbitals. So its figures are unreliable, and none is given as a value.", "The remaining notes are on the crystal's structure and ground state.", "DFT often gives a metal weak moments that the real one lacks, so this one's may not be real."], "on_the_method": {"known_error": "None applies, since it gives no value."}}, "run_times": {"this_property": ["The learned potential PET-OMat, first guess at the structure, which DFT may not use (8 atoms): 7 s on 4 vCPUs (AMD EPYC).", "The learned potential PET-OMat, screening and relaxations of candidate slabs, 3 runs (at most 96 atoms): from 60 s (1 face) to 2.6 min (9 faces) on 16 vCPUs, summing to 5.0 min.", "r²SCAN relaxation in a fixed cell, with its SCF unconverged (24 atoms, 64 k-points, spin-polarised, cell with vacuum): 12 min on 16 vCPUs (Intel Xeon).", "r²SCAN relaxation in a fixed cell, 3 runs (spin-polarised, cell with vacuum): from 29 min (32 atoms, 48 k-points, 5 steps) to 77 min (24 atoms, 64 k-points, 5 steps) on 16 vCPUs (Intel Xeon), summing to 2.9 h.", "r²SCAN single point, 13 runs (spin-polarised): from 29 s (8 atoms, 2,016 k-points) to 19 min (64 atoms, 60 k-points, cell with vacuum) on 16 vCPUs (Intel Xeon), summing to 53 min.", "r²SCAN relaxation in a fixed cell, 4 runs (spin-polarised, cell with vacuum): from 3.2 min (64 atoms, 24 k-points, 6 steps) to 15 min (64 atoms, 24 k-points, 8 steps) on 16 vCPUs, summing to 40 min.", "Together these used 76 vCPU-hours.", "These runs were for 7 cuts of its faces together."]}}